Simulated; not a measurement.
{"conductor": "CuAl2 (θ phase)", "boundary": "(112)[1-10] symmetric tilt boundary", "disorientation_deg": 59, "guest": "Cl in place of Al", "series": ["The resistance that guests add to the (112)[1-10] symmetric tilt boundary of CuAl2 (θ phase)", "The resistance that Cl adds to conductors' grain boundaries"], "method": "Landauer transmission at zero bias between two semi-infinite perfect crystals, from plane-wave PAW DFT in our DFT code, in r²SCAN, PBEsol and LAK (the meta-GGA of Lebeda, Aschebrock and Kümmel), all on one structure. The junction's potential comes from a slab of 275 atoms, with about 15 Å or more of each crystal, k-points that span 38 Å or more, a Gaussian smearing of 0.1 eV and no search for lower electronic states. Each crystal's potential comes from a bulk run of its own. The plane waves fade out smoothly around 450 eV in r²SCAN, 390 eV in PBEsol and 570 eV in LAK. The conductance per area, G, is averaged over the electrons' energies at 300 K, with the atoms at rest, and is summed over 402 inequivalent k-points in r²SCAN, which the program refined. With G₁ and G₂ the perfect crystals' ballistic conductances, the specific resistance is 1/G − (1/G₁ + 1/G₂)/2, a formula that takes the arriving electrons' directions to be randomised. 1 fΩ m² is 10⁻¹⁵ Ω m². Those sizes and methods are of the cell with 1.21 guests per nm². The clean boundary has the same cutoffs, in its own repeat.", "structure_found_by": "The clean boundary is flat, ordered and at 0 K. 14,672 trials on interatomic potentials, ranked by the learned potential PET-MAD, proposed its forms, at the crystal's own composition. r²SCAN relaxed the best in a periodic bicrystal, whose boundaries are about 12 Å apart, and this is the lowest that ended soundly, or the simplest that ties with it. It was then set between two perfect crystals at r²SCAN's lattice, which were held at the offset of that bicrystal's grains, and r²SCAN relaxed the 18 Å between them again, in a slab with about 7 Å or more of each. At 1.21 guests per nm², a learned potential proposed the guest's sites, r²SCAN relaxed 7 of them, and the lowest sound one was taken. Every cell was relaxed as a bicrystal with guests at one of its two boundaries, whose grains could part and slide, and then between perfect crystals as the clean one was. The guests are an ordered array, and not a random one. The dilute guest had no moment over 0.1 μB, so no cell has spin.", "tests": "On 15 ordered grain boundaries in 11 conductors, 25 Å of each crystal in the slab changed the resistance by at most 0.5%. Relaxing a region about 10 Å thicker around each of those boundaries changed its resistance by at most 2%. As a second code, SIESTA with TBtrans repeated 200 of our smaller ordered boundaries in PBEsol, on the same structures and by the same formula. Of those, 95 had a guest, and 183 were drawn at random. It gave no result on 2 more. Our DFT code's whole resistance differed from SIESTA's by a median 1.3%, and by at most 20%. In seven null tests, in which the guest was the host's own atom in a shaken supercell, the resistance came within 1.5% of the clean boundary's, and our margin for a real change is twice that. Without the refined run, what the guests add in the main method moved by a median 0.2% of the clean boundary's resistance, and by at most 3%, in 51 cells of 19 cases. A null test at copper's coherent twin was then 3.6% off, so without that run the margin is 7% at a boundary that reflects under a tenth.", "lab_check": "We found no usable measurement of what a known amount of an impurity adds to a boundary's resistance. On elemental metals' clean boundaries this method missed its lab check, as in earlier studies, since real polycrystals resisted up to several times as much.", "doubts": ["Some of these results are doubtful; see the notes after them."], "the_dilute_site": {"about": "In r²SCAN, PBEsol and RPBE, on r²SCAN's structures, scaled to each method's lattice, at a fixed length and at 0 K. A negative energy favours the boundary over the guest's lowest such site in the bulk. In 20 tests, twice the area moved such an energy by about 0.04 eV on average (3 to 6% of the mean size), and by 0.2 eV at most. The lab check above isn't of these energies.", "sort": "in place of Al", "distance_from_the_boundary's_plane_A": 1.22, "segregation_energy_eV": {"r²SCAN": -0.86, "PBEsol": -0.9, "RPBE": -0.83}}, "by_coverage": [{"guests_per_nm2": 1.21, "guests'_spacing_along_their_rows_and_between_those_A": [9.8, 8.5], "doubts": ["Some of these results are doubtful; see the notes after them."], "results": {"r²SCAN": {"specific_resistance_fOhm_m2": 0.806, "conductance_per_fOhm_m2": 0.5522, "perfect_crystal's_ballistic_conductance_per_fOhm_m2": 0.995, "percent_of_channels_reflected": 44.5, "program's_estimate_of_the_k_sum's_error_in_the_conductance_percent": 1.0}, "PBEsol": {"specific_resistance_fOhm_m2": 0.72, "conductance_per_fOhm_m2": 0.5905, "perfect_crystal's_ballistic_conductance_per_fOhm_m2": 1.03, "percent_of_channels_reflected": 42.5, "program's_estimate_of_the_k_sum's_error_in_the_conductance_percent": 0.8}, "LAK": {"specific_resistance_fOhm_m2": 0.844, "conductance_per_fOhm_m2": 0.5349, "perfect_crystal's_ballistic_conductance_per_fOhm_m2": 0.975, "percent_of_channels_reflected": 45.1, "program's_estimate_of_the_k_sum's_error_in_the_conductance_percent": 1.0}}, "clean_boundary's_specific_resistance_fOhm_m2": {"r²SCAN": 0.588, "PBEsol": 0.516, "LAK": 0.612}, "added_resistance_fOhm_m2": {"r²SCAN": 0.218, "PBEsol": 0.204, "LAK": 0.231}, "added_as_percent_of_the_clean": {"r²SCAN": 37, "PBEsol": 40, "LAK": 38}, "agreement": "All 3 methods with a value have it raise the resistance, by 37% to 40%.", "in_r²SCAN": {"guest's_neighbours_within_1.25_times_its_shortest_bonds_A": {"Al": [2.31, 2.38]}, "widening_over_the_clean_boundary_A": 0.11, "grains'_slide_from_the_start_A": 0.06, "largest_change_in_a_distance_under_3.5_A_from_the_start_A": 0.09, "guest's_Bader_charge_e": "left out, as the program doubted its basins"}, "notes_on_the_results": {"doubts": ["In r²SCAN and PBEsol and LAK this cell or the clean one lacks the second, refined self-consistent run, so their difference is less sure."]}}], "the_boundary": {"about": "In r²SCAN, for the clean boundary in the periodic bicrystal. A bond joins unlike atoms within 3.2 Å. An atom is disturbed if its neighbours lie, as a root mean square, over a tenth of the shortest bond from their places in either grain. So small an energy is sensitive to the k-points. ", "lattice_constants_A": [6.001, 6.001, 4.8], "energy_J_m2": 0.232, "excess_volume_A3_per_A2": 0.06, "repeat's_area_A2": 82.8, "the_boundary's_plane_is": "no mirror or glide plane", "disturbed_atoms_per_nm2": 41.1, "net_bonds_missing_per_nm2": -7.3, "shortest_distances_A": {"bicrystal": {"Al–Al": 2.61, "Al–Cu": 2.39, "Cu–Cu": 2.39}, "bulk": {"Al–Al": 2.7, "Al–Cu": 2.56, "Cu–Cu": 2.4}}}, "structure_at_1.21_guests_per_nm2": {"guest's_place_among_the_atoms_between_counted_from_0": 44, "repeat_in_the_plane_A": [[8.4873, 4.8752, 0.0], [0.0, 9.7504, 0.0]], "lower_crystal": {"fills_the_heights_below_A": 3.461, "vectors_A": [[0.0, 4.8752, 0.0], [-8.4873, 0.0, 0.0], [4.2436, -1.1814, 2.089]], "atoms_A": [["Cu", 3.228, 4.823, 5.883], ["Cu", 3.228, 3.641, 7.972], ["Al", 1.106, 8.437, 6.548], ["Al", 5.35, 4.902, 7.306], ["Al", 3.999, 7.26, 5.883], ["Al", 2.458, 6.079, 7.972]]}, "atoms_between_A": [["Cu", 3.226, 10.88, 3.787], ["Al", 2.466, 3.566, 3.794], ["Cu", 3.231, 6.001, 3.797], ["Al", 2.464, 8.438, 3.79], ["Cu", 7.468, 10.888, 3.778], ["Al", 8.247, 13.325, 3.771], ["Cu", 7.481, 6.013, 3.773], ["Al", 8.241, 8.45, 3.777], ["Al", 5.352, 4.752, 4.441], ["Al", 5.341, 9.625, 4.445], ["Al", 1.109, 6.101, 5.207], ["Al", 1.114, 1.226, 5.218], ["Cu", 7.457, 9.723, 5.849], ["Al", 6.691, 12.168, 5.86], ["Cu", 7.472, 4.84, 5.846], ["Al", 6.692, 7.275, 5.852], ["Cu", 3.226, 4.816, 5.9], ["Al", 3.985, 7.256, 5.895], ["Cu", 3.236, 9.693, 5.879], ["Al", 3.988, 2.379, 5.894], ["Al", 1.108, 8.457, 6.508], ["Al", 1.103, 3.59, 6.525], ["Al", 5.347, 4.896, 7.256], ["Al", 5.335, 9.778, 7.301], ["Al", 8.276, 6.161, 7.887], ["Al", 8.279, 10.995, 7.894], ["Cu", 7.465, 8.539, 7.923], ["Cu", 7.501, 13.408, 7.949], ["Al", 2.468, 10.954, 7.947], ["Cu", 3.198, 8.484, 8.0], ["Al", 2.451, 6.048, 8.008], ["Cu", 3.224, 3.626, 8.02], ["Al", 5.304, 7.235, 8.589], ["Al", 5.362, 12.124, 8.616], ["Al", 1.09, 8.374, 9.313], ["Al", 1.073, 3.712, 9.373], ["Al", 6.597, 4.995, 9.756], ["Al", 6.854, 9.898, 9.91], ["Al", 4.069, 9.649, 9.98], ["Cu", 7.331, 7.432, 10.093], ["Cu", 3.261, 2.361, 10.116], ["Al", 3.817, 4.795, 10.167], ["Cu", 3.191, 7.24, 10.183], ["Cu", 7.369, 12.298, 10.182], ["Cl", 1.087, 10.136, 10.909], ["Al", 0.99, 6.189, 11.051], ["Al", 5.383, 6.7, 11.415], ["Al", 5.27, 11.531, 11.453], ["Al", 0.05, 3.713, 11.908], ["Cu", 5.881, 4.242, 11.964], ["Cu", 5.979, 9.089, 12.045], ["Al", 8.282, 13.507, 12.088], ["Al", 3.259, 8.388, 12.377], ["Cu", 3.143, 5.951, 12.397], ["Al", 3.097, 3.226, 12.432], ["Al", 7.411, 10.964, 13.24], ["Al", 7.365, 6.112, 13.408], ["Cu", 1.105, 7.373, 13.683], ["Cu", 1.012, 2.48, 13.795], ["Cu", 5.273, 12.304, 13.792], ["Cu", 5.211, 7.384, 13.788], ["Al", 1.596, 4.924, 13.953], ["Al", 4.577, 9.942, 14.013], ["Al", 1.801, 9.88, 14.05], ["Al", 4.559, 4.945, 14.081], ["Al", 7.35, 8.628, 14.601], ["Al", 7.396, 13.416, 14.683], ["Al", 3.137, 2.445, 15.23], ["Al", 3.141, 7.262, 15.244], ["Cu", 1.044, 8.51, 15.979], ["Al", 0.26, 6.133, 15.982], ["Cu", 1.011, 3.654, 15.993], ["Al", 0.241, 1.244, 16.011], ["Cu", 5.243, 8.55, 15.988], ["Al", 6.041, 6.154, 16.007], ["Al", 6.074, 11.018, 16.012], ["Cu", 5.261, 3.648, 16.03], ["Al", 3.136, 9.849, 16.646], ["Al", 3.136, 4.967, 16.66], ["Al", 7.374, 8.47, 17.433], ["Al", 7.401, 13.322, 17.473], ["Cu", 1.026, 9.719, 18.08], ["Cu", 1.017, 4.844, 18.076], ["Al", 1.785, 7.28, 18.078], ["Al", 1.787, 2.411, 18.079], ["Al", 4.483, 7.293, 18.077], ["Cu", 5.27, 4.861, 18.083], ["Cu", 5.254, 9.732, 18.077], ["Al", 4.485, 12.165, 18.084], ["Al", 7.383, 10.977, 18.755], ["Al", 7.394, 6.115, 18.745], ["Al", 3.142, 4.771, 19.498], ["Al", 3.139, 9.646, 19.504], ["Cu", 5.267, 6.028, 20.164], ["Al", 6.037, 3.587, 20.177], ["Cu", 5.261, 10.9, 20.166], ["Al", 6.039, 8.463, 20.168], ["Cu", 1.021, 6.022, 20.164], ["Al", 0.249, 3.584, 20.173], ["Cu", 1.021, 1.149, 20.168], ["Al", 0.248, 8.459, 20.176], ["Al", 3.142, 2.401, 20.853], ["Al", 3.142, 7.269, 20.852]], "upper_crystal": {"fills_the_heights_above_A": 21.208, "vectors_A": [[0.0, -4.8752, 0.0], [8.4873, 0.0, 0.0], [-4.2436, 1.1814, 2.089]], "atoms_A": [["Cu", 5.265, 14.587, 18.074], ["Cu", 5.265, 15.769, 20.163], ["Al", 7.387, 10.973, 18.739], ["Al", 3.144, 14.508, 19.498], ["Al", 4.495, 12.15, 18.074], ["Al", 6.036, 13.331, 20.163]]}}, "notes_on_the_results": {"doubts": ["Its disturbed atoms lie in separate layers, or spread over more than 9 Å, so it may include a fault beside the named boundary, and its values are those of the whole.", "Few or none of the search's random starts led straight to this form, so a lower one may well exist."]}, "run_times": ["r²SCAN relaxation between two leads, in our DFT code (179 atoms): 13 s on one H200.", "r²SCAN relaxation of a bicrystal and its third vector, in our DFT code, 2 runs (138 atoms): 69 to 86 s each on 32 vCPUs (AMD EPYC, Intel Xeon).", "r²SCAN relaxation between two leads, in our DFT code (179 atoms): 99 s on 32 vCPUs (AMD EPYC).", "r²SCAN transmission in our DFT code (275 atoms): 281 s on one H100.", "PBEsol transmission in our DFT code (275 atoms): 5,527 s on 32 vCPUs (AMD EPYC 9755).", "LAK transmission in our DFT code, 2 runs (275 atoms): 317 to 427 s each on one H100.", "r²SCAN transmission in our DFT code (275 atoms): 11,443 s on 32 vCPUs (Intel Xeon).", "PBEsol transmission in our DFT code (275 atoms): 302 s on one H100."]}